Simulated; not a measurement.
{"formula": "ScSnF5", "space_group": "Immm", "property": "relaxed structure and formation energy", "method": {"name": "r²SCAN", "program": "dft", "known_error": "On oxides and halides in our tests, it missed measured formation enthalpies by 0.07 eV per atom and volumes by 1% on average. Its competing phases and elements may have used any of our builds. Put on one zero, their energies agreed within 0.13 meV per atom in nine of ten, but about one magnetic run in fifty ended in another state."}, "notes": ["A learned potential took the relaxation's first steps, and DFT finished it. No distortion of lower symmetry was looked for, except any that an order of spins or orbitals brings, so the crystal may be unstable against one.", "The values with spin–orbit coupling rest on a further run, with no atom moved. All the others leave it out.", "The hull is built from a list of measured and predicted phases of these elements, in the same method. Most of those were relaxed by a learned potential and then loosely by DFT, which in a few left the potential's cell as it was.", "In our tests the cohesive energies of 22 transition metals missed by 0.4 eV per atom on average, and a compound carries its elements' errors in proportion.", "A label such as F1 counts that element's sites, in the structure's order.", "The formation energy is relative to hcp Sc (ferromagnetic in r²SCAN, unlike the real metal; the moments lower that metal by about 40 meV per Sc atom), grey Sn and F₂ molecules.", "Our list of phases has no other structure of this formula, so none was compared.", "The gap of a halide in r²SCAN is typically 25 to 35% too narrow, by our tests."], "structure": {"cell": {"a": 4.061, "b": 6.951, "c": 8.573}, "sites": [["Sc", "2a", 0, 0, 0], ["Sn", "2c", 0.5, 0.5, 0], ["F", "2b", 0, 0.5, 0.5], ["F", "4g", 0, 0.2931, 0], ["F", "4i", 0, 0, 0.232]], "relaxed_in": "r²SCAN", "before_relaxation": {"source": "a calculated one from the Alexandria database", "space_group": "Immm", "cell": {"a": 4.092, "b": 7.069, "c": 8.652}, "sites": [["Sc", "2a", 0, 0, 0], ["Sn", "2c", 0.5, 0.5, 0], ["F", "2b", 0, 0.5, 0.5], ["F", "4g", 0, 0.2918, 0], ["F", "4i", 0, 0, 0.232]]}}, "values": {"formation_energy_eV_per_atom": -3.372, "energy_above_hull_meV_per_atom": 91, "cohesive_energy_eV_per_atom": 5.04, "band_gap_eV": 3.38, "gap_is_direct": false, "least_direct_gap_eV": 4.19, "density_g_per_cm3": 3.55, "volume_Å3_per_atom": 17.29, "magnetic_order": "none", "formation_energy_with_spin_orbit_eV_per_atom": -3.366, "band_gap_with_spin_orbit_eV": 3.34, "least_direct_gap_with_spin_orbit_eV": 4.15, "dimensions_of_bonding": 3, "is_polar": false, "nearest_neighbours_Å": {"Sc–F": 1.99, "Sn–F": 2.3}, "neighbours": {"Sc": "6 F (2 at 1.99, 2 at 2.03 and 2 at 2.04 Å) [ScF₆ octahedron]", "Sn": "6 F (2 at 2.30 and 4 at 2.49 Å) [SnF₆ octahedron, angles 71 to 109°]", "F1": "2 Sc at 2.03 Å (180° apart)", "F2": "1 Sc at 2.04 Å and 2 Sn at 2.49 Å", "F3": "1 Sc at 1.99 Å and 1 Sn at 2.30 Å (Sc–F–Sn 180°)"}, "lowest_mixture_of_other_formulas": [{"formula": "ScF3", "space_group": "Pm-3m", "share_of_atoms": 0.571, "formation_energy_eV_per_atom": -4.256, "structure_is_from": "the Materials Project"}, {"formula": "SnF2", "space_group": "Pbcn", "share_of_atoms": 0.429, "formation_energy_eV_per_atom": -2.406, "structure_is_from": "our own calculations"}], "energy_above_that_mixture_meV_per_atom": 91}, "notes_on_the_results": {"notes": ["Through its 6 F, Sc shares corners with 2 Sc (Sc–F–Sc 180°) and 6 Sn. Through its 6 F, Sn shares edges with 2 Sn, and corners with 6 Sc.", "The SnF₂ in the mixture lies 4 meV per atom below a measured form, which is in space group C2/c (COD 1523455).", "No moments survive from a start with parallel spins.", "The band gap is indirect, from the zone-boundary point k = (0.5, 0, 0.5) to the zone-boundary point k = (0, 0.5, 0.5). The least direct gap lies at the zone-boundary point k = (0, 0.5, 0.5). Here k is in the reciprocal axes of the conventional cell."]}, "run_times": {"relaxation_and_ground_state": ["The learned potential PET-MAD, first guess at the structure, which DFT may not use (7 atoms): 16 s on 4 vCPUs (AMD EPYC).", "r²SCAN single point, 2 runs (7 atoms): 5 s (45 k-points) and 8 s (80 k-points, spin-polarised) on 4 vCPUs (AMD EPYC).", "r²SCAN relaxation (7 atoms, 80 k-points, 5 steps): 14 s on 4 vCPUs (AMD EPYC).", "r²SCAN relaxation (7 atoms, 360 k-points, 2 steps): 9 s on 16 vCPUs (AMD EPYC).", "r²SCAN single point with band energies, 3 runs (7 atoms, 80 k-points): from 7 s (bands at 48 k-points) to 9 s (bands at 101 k-points) on 4 vCPUs (AMD EPYC), summing to 24 s.", "r²SCAN+SOC single point with band energies (7 atoms, 45 k-points, bands at 11 k-points): 9 s on 4 vCPUs (AMD EPYC).", "Together these used 7.5 vCPU-minutes."]}}